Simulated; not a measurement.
{"formula": "Fe4As5O13", "space_group": "P-1", "property": "electric field gradients and quadrupole couplings", "method": {"name": "r²SCAN+U (U = 2.5 eV on Fe)", "program": "dft", "known_error": "In our tests on 74 crystals, none a known magnet or with a U, 83 quadrupole couplings lay typically 10% from the measured ones, but small ones can be far off, and in four salts with nearly degenerate d orbitals Fe's Mössbauer splittings were mostly 1.6 to 3 times too large."}, "notes": ["The gradients are for atoms at rest. Vzz is the tensor's principal value of largest size. A coupling is the size of eQVzz/h, for the isotope's tabulated quadrupole moment Q (Stone, IAEA, INDC(NDS)-0833, 2021). A site's number counts its element's sites in the structure's order.", "The gradients are those of the magnetic state, whose order, uneven filling of the orbitals or slight distortion can give a site a gradient or an asymmetry that the structure's symmetry forbids. Where it makes a site's atoms differ, the largest is given. An NQR line leaves out the hyperfine field of that order, which would split it.", "The remaining notes are on the crystal's structure and ground state.", "In our tests on oxides, the gap in r²SCAN with a U missed measured ones by 0.5 eV on average, and was about as often too wide as too narrow.", "r²SCAN+U can choose the wrong magnetic order, or give one to a crystal that really has none."], "caution": "Some of these results are doubtful; see the notes after them.", "values": {"sites": {"Fe1": {"Vzz_1e21_V_per_m2": -3.61, "asymmetry": 0.91}, "Fe2": {"Vzz_1e21_V_per_m2": -3.29, "asymmetry": 0.26}, "Fe3": {"Vzz_1e21_V_per_m2": 4.75, "asymmetry": 0.58}, "Fe4": {"Vzz_1e21_V_per_m2": 5.32, "asymmetry": 0.83}, "Fe5": {"Vzz_1e21_V_per_m2": 12.7, "asymmetry": 0.13}, "As1": {"Vzz_1e21_V_per_m2": -27.4, "asymmetry": 0.17, "Vzz_axis": "at 53° to its shortest bond (to O)", "isotope": "75As", "quadrupole_coupling_size_MHz": 206, "highest_NQR_line_MHz": 104}, "As2": {"Vzz_1e21_V_per_m2": -28.5, "asymmetry": 0.45, "Vzz_axis": "at 54° to its shortest bond (to O)", "isotope": "75As", "quadrupole_coupling_size_MHz": 214, "highest_NQR_line_MHz": 111}, "As3": {"Vzz_1e21_V_per_m2": -27.4, "asymmetry": 0.08, "Vzz_axis": "at 61° to its shortest bond (to O)", "isotope": "75As", "quadrupole_coupling_size_MHz": 206, "highest_NQR_line_MHz": 103}, "As4": {"Vzz_1e21_V_per_m2": -27.2, "asymmetry": 0.16, "Vzz_axis": "at 58° to its shortest bond (to O)", "isotope": "75As", "quadrupole_coupling_size_MHz": 204, "highest_NQR_line_MHz": 103}, "As5": {"Vzz_1e21_V_per_m2": -27.9, "asymmetry": 0.22, "Vzz_axis": "at 51° to its shortest bond (to O)", "isotope": "75As", "quadrupole_coupling_size_MHz": 210, "highest_NQR_line_MHz": 106}, "O1": {"Vzz_1e21_V_per_m2": 10.1, "asymmetry": 0.64, "isotope": "17O", "quadrupole_coupling_size_MHz": 6.23, "highest_NQR_line_MHz": 1.75}, "O2": {"Vzz_1e21_V_per_m2": 13.2, "asymmetry": 0.28, "isotope": "17O", "quadrupole_coupling_size_MHz": 8.14, "highest_NQR_line_MHz": 2.41}, "O3": {"Vzz_1e21_V_per_m2": -9.52, "asymmetry": 0.86, "isotope": "17O", "quadrupole_coupling_size_MHz": 5.89, "highest_NQR_line_MHz": 1.6}, "O4": {"Vzz_1e21_V_per_m2": 9.5, "asymmetry": 0.79, "isotope": "17O", "quadrupole_coupling_size_MHz": 5.88, "highest_NQR_line_MHz": 1.61}, "O5": {"Vzz_1e21_V_per_m2": 8.45, "asymmetry": 0.73, "isotope": "17O", "quadrupole_coupling_size_MHz": 5.23, "highest_NQR_line_MHz": 1.45}, "O6": {"Vzz_1e21_V_per_m2": 9.23, "asymmetry": 0.96, "isotope": "17O", "quadrupole_coupling_size_MHz": 5.71, "highest_NQR_line_MHz": 1.52}, "O7": {"Vzz_1e21_V_per_m2": 9.17, "asymmetry": 0.61, "isotope": "17O", "quadrupole_coupling_size_MHz": 5.68, "highest_NQR_line_MHz": 1.6}, "O8": {"Vzz_1e21_V_per_m2": 8.18, "asymmetry": 0.6, "isotope": "17O", "quadrupole_coupling_size_MHz": 5.06, "highest_NQR_line_MHz": 1.43}, "O9": {"Vzz_1e21_V_per_m2": 11.4, "asymmetry": 0.7, "isotope": "17O", "quadrupole_coupling_size_MHz": 7.05, "highest_NQR_line_MHz": 1.96}, "O10": {"Vzz_1e21_V_per_m2": 8.27, "asymmetry": 0.29, "isotope": "17O", "quadrupole_coupling_size_MHz": 5.12, "highest_NQR_line_MHz": 1.51}, "O11": {"Vzz_1e21_V_per_m2": -7.34, "asymmetry": 0.9, "isotope": "17O", "quadrupole_coupling_size_MHz": 4.54, "highest_NQR_line_MHz": 1.22}, "O12": {"Vzz_1e21_V_per_m2": 9.06, "asymmetry": 0.75, "isotope": "17O", "quadrupole_coupling_size_MHz": 5.61, "highest_NQR_line_MHz": 1.55}, "O13": {"Vzz_1e21_V_per_m2": 8.82, "asymmetry": 0.52, "isotope": "17O", "quadrupole_coupling_size_MHz": 5.46, "highest_NQR_line_MHz": 1.56}}}, "structure": {"cell": {"a": 9.02, "b": 9.176, "c": 9.186, "alpha": 94.14, "beta": 115.94, "gamma": 112.76}, "sites": [["Fe", "1a", 0, 0, 0], ["Fe", "1b", 0, 0, 0.5], ["Fe", "2i", 0.2669, 0.2016, 0.3827], ["Fe", "2i", 0.3494, 0.3835, 0.8035], ["Fe", "2i", 0.4688, 0.218, 0.106], ["As", "2i", 0.1007, 0.7962, 0.3008], ["As", "2i", 0.1609, 0.8379, 0.8317], ["As", "2i", 0.2138, 0.4303, 0.0968], ["As", "2i", 0.2962, 0.5506, 0.5399], ["As", "2i", 0.4681, 0.0964, 0.7383], ["O", "2i", 0.0052, 0.1493, 0.3546], ["O", "2i", 0.0186, 0.3665, 0.8914], ["O", "2i", 0.0936, 0.2059, 0.6855], ["O", "2i", 0.1399, 0.9697, 0.2219], ["O", "2i", 0.1435, 0.2388, 0.1479], ["O", "2i", 0.2186, 0.0207, 0.9709], ["O", "2i", 0.2632, 0.0658, 0.5514], ["O", "2i", 0.2923, 0.5656, 0.7341], ["O", "2i", 0.3658, 0.9177, 0.8006], ["O", "2i", 0.3724, 0.4105, 0.0378], ["O", "2i", 0.376, 0.3964, 0.5818], ["O", "2i", 0.4739, 0.2441, 0.8761], ["O", "2i", 0.4908, 0.2651, 0.3709]], "relaxed_in": "r²SCAN+U (U = 2.5 eV on Fe)", "starting_structure": "a measured one from the Crystallography Open Database"}, "ground_state": {"method": "r²SCAN+U", "program": "dft", "energy_above_hull_meV_per_atom": 0, "magnetic_order": "ferrimagnetic", "kind_of_order_is_decided_in_this_method": false}, "notes_on_the_results": {"notes": ["By Löwdin's projections, As1's p orbital along the axis of Vzz holds 1.00 electrons, and the two across it 0.57 each on average; As2's p orbital along the axis of Vzz holds 0.98 electrons, and the two across it 0.58 each on average; As5's p orbital along the axis of Vzz holds 1.01 electrons, and the two across it 0.58 each on average. These counts move charge from anions to cations, so they compare only between sites with like neighbours, and to about 0.03 electron. In our tests such counts followed large changes of a gradient, but not always those of about 10%.", "Where the asymmetry is near 1, Vzz's sign and axis say little.", "The remaining notes are on the crystal's structure and ground state.", "The magnetic order is undecided, since the lowest states are too close to rank with confidence.", "The electrons with a U may settle in several states, and this is the lowest that a search found in this cell."]}, "run_times": {"this_property": ["r²SCAN+U single point with electric field gradients (44 atoms, 4×4×4 k-mesh, spin-polarised): 2.7 min on 16 vCPUs (AMD EPYC).", "r²SCAN+U single point (44 atoms, 4×4×4 k-mesh, spin-polarised): 3.2 min on 16 vCPUs (AMD EPYC).", "Together these used 94 vCPU-minutes."]}}